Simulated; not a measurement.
{"formula": "Cu8Ge2As", "space_group": "Immm", "property": "orbital make-up of the electronic states", "method": {"name": "r²SCAN, with Löwdin's projections of the states", "program": "our DFT code", "known_error": "In our tests on 61 crystals, our DFT code and VASP agreed within 0.05 eV on a centre and 1 point on a share nine times in ten, but another choice of orbitals often changes a share by 10 to 60% of itself, and typically moves a centre by 0.1 eV, or by 0.3 for an early metal's d and 0.7 for a metal's p."}, "notes": ["Our DFT code projects the states on free atoms' orbitals, made orthogonal by Löwdin's method, and our own script averages over energy, so counts and shares are approximate.", "A shell's centre is the mean energy of the middle 80% of its filled states, over all its element's atoms, and its marks are the means around their 10% and 90% points. Its count includes its share of the bonds, so a formally empty shell has one too.", "Energies are from the Fermi level, and states are counted down to −12 eV, or −17 for Ge 4s, Ge 4p, As 4s and As 4p. A shell may have gaps between its marks, so its centre is a mean and needn't be a level. Weight in a distant band can pull a mark far out, and the centre too.", "Densities of states are of both spins, and are converged to about 5%, except beside narrow peaks and in dips. Those at the Fermi level are averaged over about 0.1 eV, so beside a steep edge they take in its tail.", "The rest of the states lies in shells that aren't named, such as most elements' outer s, or in no orbital, as between the atoms. Most metals' empty p shells aren't projected on, so their neighbours' counts and shares take in part of that weight."], "values": {"filled_shells": {"Cu 3d": {"electrons_per_atom": 9.8, "centre_eV": -3.43, "lower_mark_eV": -4.8, "upper_mark_eV": -2.3}, "Ge 4s": {"electrons_per_atom": 1.6, "centre_eV": -9.58, "lower_mark_eV": -11.4, "upper_mark_eV": -2.4}, "Ge 4p": {"electrons_per_atom": 3.6, "centre_eV": -4.24, "lower_mark_eV": -7.1, "upper_mark_eV": -0.8}, "As 4s": {"electrons_per_atom": 1.8, "centre_eV": -11.85, "lower_mark_eV": -13.3, "upper_mark_eV": -3.3}, "As 4p": {"electrons_per_atom": 4.1, "centre_eV": -4.73, "lower_mark_eV": -7.2, "upper_mark_eV": -1.0}}, "states_at_the_fermi_level_per_eV_per_atom": 0.25, "mean_states_per_eV_per_atom_in_ranges_from_the_fermi_level": {"−1.5 to 0 eV": 0.35, "−0.3 to 0 eV": 0.28, "0 to 0.3 eV": 0.24, "0 to 1.5 eV": 0.2}, "shares_at_the_fermi_level_percent": {"Ge 4p": 31, "Cu 3d": 29, "As 4p": 13, "Ge 4s": 5, "As 4s": 2, "the rest": 19}, "states_at_the_fermi_level_per_eV_per_atom_of_its_element": {"Cu 3d": 0.1, "Ge 4s": 0.07, "Ge 4p": 0.44, "As 4s": 0.059, "As 4p": 0.37}}, "structure": {"cell": {"a": 4.036, "b": 5.965, "c": 12.034}, "sites": [["Cu", "4g", 0, 0.2781, 0], ["Cu", "4i", 0, 0, 0.1674], ["Cu", "8l", 0, 0.2335, 0.3421], ["Ge", "4j", 0.5, 0, 0.3261], ["As", "2b", 0, 0.5, 0.5]], "relaxed_in": "r²SCAN", "starting_structure": "a calculated one from the Alexandria database"}, "ground_state": {"method": "r²SCAN", "program": "our DFT code", "energy_above_hull_meV_per_atom": 81, "magnetic_order": "none"}, "notes_on_the_results": {"notes": ["Within 1.5 eV of the Fermi level the density of states, per eV and atom and averaged over about 0.1 eV, is highest (0.48) at the lower end of that range. Within 1.5 eV of the Fermi level it is lowest (0.14) at +1.10 eV."]}, "run_times": {"this_property": ["Our DFT code, r²SCAN single point with density of states (11 atoms, 9×9×9 k-mesh, 17×17×17 k-mesh for the density of states): 95 s on 16 vCPUs (Intel Xeon)."]}}